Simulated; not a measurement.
{"formula": "Ca3EuBr8", "space_group": "R-3m", "property": "lattice thermal conductivity", "of": {"temperature_K": 300}, "method": {"name": "the phonons' Boltzmann equation with three-phonon, four-phonon and isotope scattering but none by spins, and wave-like tunnelling between branches, on forces from r²SCAN+rVV10", "program": "The DFT code, phono3py 4.13 and FourPhonon 1.3, with our own scripts for the force constants", "known_error": "In our test of r²SCAN+rVV10 near 300 K on 14 crystals of layers or chains, and none of molecules, it was typically a factor of 1.4 from the measured value, and mostly too high. None of those was a metal or a magnet, or held hydrogen."}, "notes": ["The crystal is taken as perfectly ordered, and any mixing of its elements on one kind of site, as in a solid solution, would usually lower the conductivity, and greatly if their masses differ widely.", "The conductivity is a mean over directions, for the perfect lattice as it is at 0 K, whether or not that survives to this temperature.", "The force constants were fitted to the forces in 90 randomly displaced supercells, with Born charges found by perturbation theory with PBEsol+U, on the crystal as relaxed in that, with a U of 8.8 eV on Eu.", "The forces are those of the ferromagnetic state that was calculated, at 0 K. Heat that the spins carry is left out, and so is their scattering of phonons. That scattering would lower the lattice's part, above all where the spins are disordered. In our test at 300 K, MnF₂, MnO and MnTe, and NiO and Fe₂O₃ with a U, came out at 0.7 to 1.4 times their measured conductivities, but Cr₂O₃ at 3.4 times.", "The strongest bonds set the cubic forces' share, which says little of a loosely held atom.", "The carriers' medians are weighted by the heat that each mode carries, and that of the free path needn't be the product of the other two. These medians follow whichever modes still carry the heat, so more scattering can raise them.", "Branches are counted from the lowest at each wavevector.", "The phonons' mesh has 729 wavevectors, and a listed mode's share of the heat is that of all its equivalent wavevectors together. The modes nearest Γ also stand for the longer waves that the mesh misses, so their shares, and those of the lowest frequencies, depend on the mesh. The four-phonon rates are sampled at random, so the lifetime and share of a mode that is scattered mostly that way can be far off.", "Tunnelling between branches is in the conductivity, and is left out of the shares of the heat and of the medians.", "An element's sites are numbered in the order in which the structure lists them.", "The heat capacity and the diffusivity too are the vibrations' alone.", "Wavevectors q are in the reciprocal axes of the conventional cell.", "The remaining notes are on the crystal's structure and ground state.", "r²SCAN can make the volume of a compound of divalent Eu 5% too small.", "r²SCAN puts europium's filled 4f states too high, so the real gap may be much wider than r²SCAN's.", "r²SCAN+rVV10 can choose the wrong magnetic order, or give one to a crystal that really has none."], "caution": "Some of these results are doubtful; see the notes after them.", "structure": {"cell": {"a": 4.275, "c": 74.897}, "sites": [["Ca", "3a", 0, 0, 0], ["Ca", "6c", 0, 0, 0.0826], ["Eu", "3b", 0, 0, 0.5], ["Br", "6c", 0, 0, 0.1891], ["Br", "6c", 0, 0, 0.2712], ["Br", "6c", 0, 0, 0.3538], ["Br", "6c", 0, 0, 0.4364]], "relaxed_in": "r²SCAN+rVV10", "starting_structure": "a calculated one, made by putting other elements into a structure from the Materials Project or the Crystallography Open Database and relaxing it with the learned potential PET-OMat"}, "values": {"conductivity_W_per_m_K": 1.4, "conductivity_by_axis_W_per_m_K": {"a": 2.0, "b": 2.0, "c": null}, "isotopically_pure_conductivity_W_per_m_K": 1.4, "conductivity_in_100_nm_grains_W_per_m_K": 1.3, "frequency_below_which_heat_is_carried_in_100_nm_grains_cm-1": {"50%": 55, "90%": 95}, "percent_of_heat_by_the_lowest_three_branches_in_100_nm_grains": 11, "lattice_thermal_diffusivity_mm2_per_s": 1.1, "isochoric_heat_capacity_MJ_per_m3_K": 1.22, "heat_carriers": {"median_free_path_nm": 9.8, "median_speed_km_per_s": 1.6, "median_lifetime_ps": 5.2, "percent_of_heat_capacity_that_carries_half_the_heat": 5.8}, "frequency_below_which_heat_is_carried_cm-1": {"50%": 55, "90%": 94}, "percent_of_heat_by_frequency_cm-1": {"0 to 20": 9, "20 to 40": 26, "40 to 60": 24, "60 to 80": 22, "80 to 100": 11, "100 to 120": 1, "120 to 140": 1, "140 to 160": 0, "160 to 180": 1, "180 to 200": 3, "over 200": 2}, "percent_of_heat_by_branch": {"1": 4, "2": 4, "3": 3, "4": 4, "5": 3, "6": 14, "7 to 36": 68}, "modes_that_carry_the_most_heat": [{"branch": 6, "at": "q = (1/9, 1/9, 4/3)", "equivalent_wavevectors": 12, "frequency_cm-1": 38, "speed_km_per_s": 2.1, "lifetime_ps": 12, "percent_of_heat": 0.8}, {"branch": 6, "at": "q = (1/9, 1/9, 1)", "equivalent_wavevectors": 12, "frequency_cm-1": 38, "speed_km_per_s": 2.1, "lifetime_ps": 11, "percent_of_heat": 0.8}, {"branch": 6, "at": "q = (1/9, 1/9, 2/3)", "equivalent_wavevectors": 12, "frequency_cm-1": 38, "speed_km_per_s": 2.1, "lifetime_ps": 11, "percent_of_heat": 0.7}, {"branch": 6, "at": "q = (1/9, 1/9, 1/3)", "equivalent_wavevectors": 12, "frequency_cm-1": 38, "speed_km_per_s": 2.1, "lifetime_ps": 10, "percent_of_heat": 0.7}, {"branch": 3, "at": "q = (0, 0, 1/3)", "equivalent_wavevectors": 2, "frequency_cm-1": 3, "speed_km_per_s": 2.2, "lifetime_ps": 380, "percent_of_heat": 0.7}, {"branch": 7, "at": "q = (1/9, 1/9, 1/3)", "equivalent_wavevectors": 12, "frequency_cm-1": 39, "speed_km_per_s": 1.9, "lifetime_ps": 9.9, "percent_of_heat": 0.6}, {"branch": 7, "at": "q = (1/9, 1/9, 2/3)", "equivalent_wavevectors": 12, "frequency_cm-1": 39, "speed_km_per_s": 1.9, "lifetime_ps": 9.2, "percent_of_heat": 0.5}, {"branch": 10, "at": "q = (0, 1/9, 1)", "equivalent_wavevectors": 6, "frequency_cm-1": 35, "speed_km_per_s": 2.6, "lifetime_ps": 6.2, "percent_of_heat": 0.5}], "heat_capacity_weighted_anharmonic_linewidth_percent_of_frequency": 4.3, "that_linewidth_without_four_phonon_scattering_percent": 2.4, "cubic_forces_at_classical_thermal_displacements_percent_of_harmonic": 25, "four_phonon_percent_of_heat_carrying_phonons_scattering": 19, "tunnelling_percent_of_conductivity": 8}, "ground_state": {"method": "r²SCAN+rVV10", "program": "dft", "energy_above_hull_meV_per_atom": 21, "magnetic_order": "ferromagnetic", "kind_of_order_is_decided_in_this_method": false}, "notes_on_the_results": {"notes": ["The lowest value by direction isn't settled, since much of it is tunnelling between modes, which this method overestimates across weakly bound layers or chains. So only the highest counts as a value.", "The conductivity would be 28% higher without four-phonon scattering, and 5% lower in the relaxation-time approximation.", "Our own correction for the longest sound waves, which phono3py's mesh samples poorly, has taken 5% off the conductivity.", "The grains' walls are taken to scatter every phonon. The conductivity in grains includes 0.11 W/(m K) of tunnelling, which was calculated again with the walls' scattering added to the modes' widths.", "Tunnelling isn't calculated again for the mean values without four-phonon scattering and with one isotope of each element, but is held at 0.12 W/(m K).", "By the fitted force constants, the lowest optical mode at Γ is 14 cm⁻¹, moving the atoms mostly perpendicular to c, with 64% of its kinetic energy on Br (36% on Br3 and 26% on Br1) and 26% on Eu; and the lowest mode of the waves that double the cell, at q = (0, 0, 3/2), is 7 cm⁻¹, moving the atoms mostly perpendicular to c, with 61% of its kinetic energy on Br (33% on Br1 and 15% on Br4) and 31% on Eu. Under 40 cm⁻¹ the fit can be off by tens of cm⁻¹, and can hide a weak instability. A mode can be low because its atoms are heavy, so these shares needn't show which atom is held most loosely.", "At 300 K its phonons are strongly damped. Heat then also shifts their frequencies, which is left out, and can change the value by a third or more.", "In its harmonic spectrum, by frozen waves, a mode at Γ or on the zone's boundary is too soft, beside the calculation's noise, to be sure of its frequency or that it's real.", "The remaining notes are on the crystal's structure and ground state.", "The magnetic order is undecided, since the lowest states are too close to rank with confidence."]}, "run_times": {"this_property": ["Drawing of randomly displaced supercells: 1 s on 4 vCPUs (Intel Xeon).", "r²SCAN+rVV10 single point, 94 runs (spin-polarised): from 15 s (48 atoms, 4 k-points) to 2.5 min (60 atoms, 12 k-points) on 16 vCPUs, summing to 50 min.", "PBEsol+U single point (12 atoms, 49 k-points, spin-polarised): 18 s on 4 vCPUs (Intel Xeon).", "PBEsol+U relaxation, 2 runs (12 atoms, spin-polarised): 9 s (49 k-points, 7 steps) and 10 s (121 k-points, 2 steps) on 16 vCPUs (AMD EPYC).", "PBEsol+U single point with band energies, 3 runs (12 atoms, 121 k-points, spin-polarised): from 9 s (bands at 30 k-points) to 13 s (bands at 28 k-points) on 16 vCPUs, summing to 34 s.", "PBEsol+U DFPT permittivity and Born charges with their ground state (12 atoms, 49 k-points, further k-points of its own for the field's response, spin-polarised): 33 s on 16 vCPUs (Intel Xeon).", "phono3py and FourPhonon, phonon Boltzmann transport with three-phonon scattering and randomly sampled four-phonon processes, after a fit of force constants to given forces (12 atoms, 729 three-phonon q-points): 4.6 min on 16 vCPUs (AMD EPYC).", "Together these used 15 vCPU-hours."]}}